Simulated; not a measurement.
{"formula": "Rb3Cd2PdF9", "space_group": "P-3m1", "property": "relaxed structure and formation energy", "method": {"name": "r²SCAN", "program": "dft", "known_error": "On oxides and halides in our tests, it missed measured formation enthalpies by 0.07 eV per atom and volumes by 1% on average. Its competing phases and elements may have used any of our builds. Put on one zero, their energies agreed within 0.13 meV per atom in nine of ten, but about one magnetic run in fifty ended in another state."}, "notes": ["A learned potential took the relaxation's first steps, and DFT finished it. No distortion of lower symmetry was looked for, except any that an order of spins or orbitals brings, so the crystal may be unstable against one.", "The hull is built from a list of measured and predicted phases of these elements, in the same method. Most of those were relaxed by a learned potential and then loosely by DFT, which in a few left the potential's cell as it was.", "In our tests the cohesive energies of 22 transition metals missed by 0.4 eV per atom on average, and a compound carries its elements' errors in proportion.", "A label such as Rb1 counts that element's sites, in the structure's order.", "The formation energy is relative to bcc Rb, hcp Cd, fcc Pd (ferromagnetic in r²SCAN, unlike the real metal; the moments lower that metal by about 10 meV per Pd atom) and F₂ molecules.", "Our list of phases has no other structure of this formula, so none was compared.", "Its gap is called direct or indirect in the zone of the magnetic cell, which is twice as large as the crystal's primitive cell and folds its bands.", "r²SCAN can choose the wrong magnetic order, or give one to a crystal that really has none."], "caution": "Some of these results are doubtful; see the notes after them.", "structure": {"cell": {"a": 6.198, "c": 7.596}, "sites": [["Rb", "1a", 0, 0, 0], ["Rb", "2d", "1/3", "2/3", 0.3375], ["Cd", "2d", "1/3", "2/3", 0.8315], ["Pd", "1b", 0, 0, 0.5], ["F", "3e", 0.5, 0, 0], ["F", "6i", 0.1653, 0.8347, 0.664]], "relaxed_in": "r²SCAN", "before_relaxation": {"source": "a calculated one from the Alexandria database", "space_group": "P-3m1", "cell": {"a": 6.309, "c": 7.732}, "sites": [["Rb", "1a", 0, 0, 0], ["Rb", "2d", "1/3", "2/3", 0.3383], ["Cd", "2d", "1/3", "2/3", 0.8314], ["Pd", "1b", 0, 0, 0.5], ["F", "3e", 0.5, 0, 0], ["F", "6i", 0.165, 0.835, 0.6638]]}}, "values": {"formation_energy_eV_per_atom": -2.508, "energy_above_hull_meV_per_atom": 13, "cohesive_energy_eV_per_atom": 3.6, "band_gap_eV": 1.97, "gap_is_direct": false, "least_direct_gap_eV": 2.05, "density_g_per_cm3": 4.98, "volume_Å3_per_atom": 16.85, "magnetic_order": "antiferromagnetic", "kind_of_order_is_decided_in_this_method": true, "net_moment_μB_per_formula_unit": 0.0, "dimensions_of_bonding": 3, "is_polar": false, "nearest_neighbours_Å": {"Pd–F": 2.17, "Cd–F": 2.2, "Rb–F": 3.07}, "neighbours": {"Rb1": "12 F (6 at 3.10 and 6 at 3.11 Å) [RbF₁₂ cuboctahedron]", "Rb2": "12 F (3 at 3.07, 6 at 3.10 and 3 at 3.13 Å) [RbF₁₂ cuboctahedron]", "Cd": "6 F (3 at 2.20 and 3 at 2.21 Å) [CdF₆ octahedron]", "Pd": "6 F at 2.17 Å [PdF₆ octahedron]", "F1": "2 Cd at 2.20 Å (180° apart) and 4 Rb (2 at 3.10 and 2 at 3.13 Å)", "F2": "1 Pd at 2.17 Å, 1 Cd at 2.21 Å (Pd–F–Cd 180°) and 4 Rb (1 at 3.07, 2 at 3.10 and 1 at 3.11 Å)"}, "shortest_distances_of_other_pairs_Å": {"Rb–Cd": 3.75, "Rb–Pd": 3.79}, "lowest_mixture_of_other_formulas": [{"formula": "RbCdF3", "space_group": "Pm-3m", "share_of_atoms": 0.667, "formation_energy_eV_per_atom": -2.712, "structure_is_from": "the Materials Project"}, {"formula": "RbPdF3", "space_group": "Pm-3m", "share_of_atoms": 0.333, "formation_energy_eV_per_atom": -2.143, "structure_is_from": "the Materials Project"}], "energy_above_that_mixture_meV_per_atom": 13}, "notes_on_the_results": {"notes": ["Through its 6 F, Cd shares corners with 3 Cd (Cd–F–Cd 180°) and 3 Pd. Through its 6 F, Pd shares corners with 6 Cd. That count leaves out Rb.", "A non-collinear magnetic order, of which none was calculated, is likely to be lower.", "Without a U, the gap in r²SCAN of a compound with moments on an open d shell can be several times too narrow."]}, "run_times": {"relaxation_and_ground_state": ["The learned potential PET-MAD, first guess at the structure, which DFT may not use (15 atoms): 12 s on 4 vCPUs (Intel Xeon).", "r²SCAN single point, 6 runs: from 11 s (15 atoms, 36 k-points, light settings) to 46 s (15 atoms, 144 k-points, spin-polarised) on 4 vCPUs (Intel Xeon), summing to 2.7 min.", "r²SCAN single point, 3 runs (30 atoms, spin-polarised): from 5 s (18 k-points, light settings) to 43 s (72 k-points) on 16 vCPUs (Intel Xeon), summing to 66 s.", "r²SCAN relaxation (15 atoms, 36 k-points, spin-polarised, 5 steps): 6 s on 16 vCPUs (Intel Xeon).", "r²SCAN single point with band energies, 2 runs (30 atoms, 72 k-points, spin-polarised): 37 s (bands at 42 k-points) and 52 s (bands at 65 k-points) on 16 vCPUs (Intel Xeon).", "Together these used 55 vCPU-minutes."]}}